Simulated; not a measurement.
{"formula": "CsRbPbBr4", "space_group": "I4mm", "property": "spin–orbit splittings at the band edges", "method": {"name": "r²SCAN with spin–orbit coupling", "program": "dft", "known_error": "In our tests on 11 semiconductors with no atom heavier than tellurium, r²SCAN's split-off energies were typically 5% under the measured ones (in Carrier and Wei, arXiv:cond-mat/0403409), while its gaps are usually too narrow, and its spin splittings have had only one test against measurement (Sakano et al., arXiv:1205.3005)."}, "notes": ["The bands, and so the gap, were made self-consistent with spin–orbit coupling, with no atom moved.", "Coordinates of k are in the reciprocal axes of the conventional cell.", "The remaining notes are on the crystal's structure and ground state.", "Without spin–orbit coupling, the gap in r²SCAN+rVV10 of a halide of Tl or Pb is typically about 10% too narrow.", "With spin–orbit coupling a gap in r²SCAN+rVV10 is usually too narrow, so it needn't be nearer the real one than the gap without."], "caution": "Some of these results are doubtful; see the notes after them.", "values": {"r²SCAN_gap_without_the_coupling_eV": 2.5, "r²SCAN_gap_with_the_coupling_eV": 1.62, "valence_top_at": "near k = (0.49, 0.49, 0)", "conduction_bottom_at": "near k = (0.49, 0.49, 0)", "valence_spin_splitting_meV": 5, "valence_spin_splitting_coefficient_α_eV_Å": 0.3, "conduction_spin_splitting_meV": 9, "conduction_spin_splitting_coefficient_α_eV_Å": 0.59}, "structure": {"cell": {"a": 5.829, "c": 17.626}, "sites": [["Cs", "2a", 0, 0, 0], ["Rb", "2a", 0, 0, 0.2745], ["Pb", "2a", 0, 0, 0.6364], ["Br", "2a", 0, 0, 0.4653], ["Br", "2a", 0, 0, 0.8038], ["Br", "4b", 0, 0.5, 0.143]], "relaxed_in": "r²SCAN+rVV10", "starting_structure": "a calculated one from the Alexandria database"}, "ground_state": {"method": "r²SCAN+rVV10", "program": "dft", "energy_above_hull_meV_per_atom": 61, "magnetic_order": "none"}, "notes_on_the_results": {"notes": ["r²SCAN's gap with the coupling, 1.62 eV, is well under HSE06's, 2.78, which can make the spin splittings many times too large.", "Without the coupling, the conduction edge at the zone-boundary point k = (0.5, 0.5, 0) has three levels within 1.23 eV. With it, the second pair of levels there lies 1.35 eV higher than the first, and the third 2.19 eV higher. The closest fit to one threefold level has a split-off energy of 1.55 eV. That doesn't count as a value, since levels so far apart may be unrelated, and fit by chance.", "Without the coupling, the valence edge isn't a threefold level that lies clear of the other bands, so it gets no split-off energy.", "Spins at the valence edge: the band's two branches lie 4.8 meV apart. The edge lies 0.008 Å⁻¹ from the zone-boundary point k = (0.5, 0.5, 0), where time reversal makes them meet, and 1.1 meV higher than the band there. Near that point they part by 2αk, with a linear coefficient α of 0.30 eV Å across [0 0 1] and next to nothing along it. The spins circle round the point at right angles to k, in Rashba's pattern. Their component along any one axis makes up at most 55% of their squared length, with each direction of k weighted by its splitting squared. The points that are equivalent to it, or nearly, have other axes, and over them all the share is 50%. Rashba's pattern makes up 100% of the spins' squared length, with the same weights.", "Spins at the conduction edge: the band's two branches lie 9.4 meV apart. The edge lies 0.008 Å⁻¹ from the zone-boundary point k = (0.5, 0.5, 0), where time reversal makes them meet, and 3.1 meV lower than the band there. Near that point they part by 2αk, with a linear coefficient α of 0.59 eV Å across [0 0 1] and next to nothing along it. The spins mix Rashba's pattern with Dresselhaus's. Their component along any one axis makes up at most 87% of their squared length, with each direction of k weighted by its splitting squared. The points that are equivalent to it, or nearly, have other axes, and over them all the share is 50%. Rashba's pattern makes up 84% of the spins' squared length, with the same weights."]}, "run_times": {"this_property": ["r²SCAN single point, 2 runs (7 atoms): 7 s (32 k-points) and 13 s (147 k-points) on 4 vCPUs (Intel Xeon).", "r²SCAN single point with band energies, 2 runs (7 atoms, 32 k-points): 10 s (bands at 13 k-points) and 17 s (bands at 41 k-points) on 4 vCPUs (Intel Xeon).", "r²SCAN+SOC single point with band energies (7 atoms, 32 k-points, with a search for the band edges over many further k-points): 21 s on 16 vCPUs (Intel Xeon).", "Together these used 8.7 vCPU-minutes."]}}